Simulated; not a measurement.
{"formula": "SrCa3Ti4O12", "space_group": "Pm", "property": "piezoelectric response", "method": {"name": "r²SCAN, from the Berry phases and stresses of strained cells, the Born charges and the vibrations at Γ, at 0 K", "program": "dft", "known_error": "In our tests of r²SCAN on three crystals like wurtzite, d₃₃ was 2 to 20% from the measured one, and a soft crystal's coefficients, or those whose electrons' and atoms' parts largely cancel, can be much further off."}, "notes": ["The coefficients are the independent ones of one domain, in Voigt's notation, with x along a and y in the plane of a and b. e is for a held strain, and d for a free crystal. Both change sign in the inverted crystal.", "The remaining notes are on the crystal's structure and ground state.", "The gap in r²SCAN is typically 20 to 30% too narrow, by our tests."], "caution": "Some of these results are doubtful; see the notes after them.", "structure": {"cell": {"a": 5.421, "b": 7.679, "c": 5.462, "beta": 89.87}, "sites": [["Sr", "1a", -0.0031, 0, -0.0026], ["Ca", "1a", 0.4854, 0, 0.5129], ["Ca", "1b", 0.497, 0.5, 0.4457], ["Ca", "1b", 0.9851, 0.5, 0.9358], ["Ti", "2c", 0.4865, 0.252, 0.9775], ["Ti", "2c", 0.9892, 0.2535, 0.4719], ["O", "1a", 0.5466, 0, 0.9554], ["O", "1a", 0.926, 0, 0.4778], ["O", "1b", 0.0665, 0.5, 0.4864], ["O", "1b", 0.4225, 0.5, 0.0045], ["O", "2c", 0.2179, 0.2267, 0.7586], ["O", "2c", 0.2865, 0.2126, 0.267], ["O", "2c", 0.7154, 0.291, 0.6954], ["O", "2c", 0.7848, 0.2871, 0.1919]], "relaxed_in": "r²SCAN", "starting_structure": "a calculated one from the Materials Project"}, "values": {"largest_longitudinal_e_C_per_m2": null, "largest_longitudinal_d_pC_per_N": null, "largest_shear_d_pC_per_N": null, "size_of_hydrostatic_d_pC_per_N": null, "largest_longitudinal_g_mV_m_per_N": null, "largest_thickness_coupling_k2_percent": null, "largest_shear_thickness_coupling_k2_percent": null, "largest_clamped_film_e31f_C_per_m2": null, "largest_harvesting_figure_GPa": null, "e_C_per_m2": null, "d_pC_per_N": null}, "ground_state": {"method": "r²SCAN", "program": "dft", "energy_above_hull_meV_per_atom": 11, "magnetic_order": "none"}, "notes_on_the_results": {"notes": ["No reliable coefficients were found. With the atoms free, the lowest eigenvalue of the elastic constants, which counts a shear's constant twice, is −1073.6 GPa. That rests on the vibration at 17 cm⁻¹, a small error in which would change it greatly, so the calculation can't tell whether the crystal is mechanically stable. The lowest eigenvalue belongs to a strain in the proportions ε₁ = −0.4, ε₂ = −0.1, ε₅ = 1, with x along a and y in the plane of a and b. What the strained cells gave in r²SCAN follows. Those numbers are for a cell that is held in this shape, and don't count as results. Elastic constants, with the atoms free and no field: C₁₁ = −27.2, C₁₂ = 10.7, C₁₃ = 62.4, C₂₂ = 300, C₂₃ = 95.5, C₃₃ = 302, C₄₄ = 119, C₅₅ = −390, C₆₆ = 112, C₁₅ = 377, C₂₅ = 126, C₃₅ = 33.7 and C₄₆ = −2.0 GPa. Piezoelectric stress coefficients, with x along a and y in the plane of a and b: e₁₁ = −94.06, e₁₂ = −29.85, e₁₃ = −13.82, e₁₅ = 106.72, e₂₄ = −4.61, e₂₆ = −1.09, e₃₁ = 115.44, e₃₂ = 37.30, e₃₃ = 10.81 and e₃₅ = −147.16 C/m².", "The lowest vibration at Γ, at 17 cm⁻¹, is too near zero to tell whether the crystal would distort."]}, "run_times": {"this_property": ["r²SCAN DFPT Γ-point phonons, permittivity and Born charges with their ground state (20 atoms, 72 k-points, further k-points of its own for the field's response): 9.6 min on 4 vCPUs (Intel Xeon Platinum 8488C).", "r²SCAN DFPT Γ-point phonons with their ground state (20 atoms, 240 k-points): 3.6 min on 16 vCPUs (AMD EPYC).", "r²SCAN single point with Berry-phase polarisation, 5 runs (20 atoms, 100 k-points): 50 to 65 s each on 4 vCPUs (Intel Xeon), summing to 5.0 min.", "r²SCAN single point with Berry-phase polarisation, 4 runs (20 atoms, 100 k-points): 10 to 25 s each on 16 vCPUs, summing to 73 s.", "Together these used 2.3 vCPU-hours."]}}